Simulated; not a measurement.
{"formula": "Ni3AuC", "space_group": "Pm-3m", "property": "optical response and colour of a metal", "method": {"name": "r²SCAN", "program": "dft", "known_error": "In our tests on 21 metals, its reflectance near 633 nm missed the measured one by 4 percentage points in the median, but by 19 to 28 in copper, TiN and AuAl₂, and in an earlier test by 38 in VN."}, "notes": ["The spectrum is that of independent particles, without local fields or spin–orbit coupling. The free electrons' damping isn't calculated, but taken as 0.1 eV. The transitions between bands are smeared by 0.1 eV, and their lifetimes, which would smooth peaks and dips, are left out.", "A reflectance is a flat surface's at normal incidence, and the colour is that of its mirror reflection in daylight. They and ε are means over polarisations. The film is free-standing and has that mean ε, and the sunlight is AM1.5G. The sphere is far smaller than the wavelength, and a value for a range is a mean over photon energy. The dip is the lowest clear local minimum from 390 to 750 nm, and its place is only rough.", "r²SCAN puts the filled d bands of Au too high, so any transitions from them begin too low, in a true metal by some tenths of an eV. These are the figures of the magnetic order that is given, and can change much with that order. The plasma energy and colour can be far off if the moments are false.", "The lowest plasmon is taken as the first energy at which ε₁ rises through zero with an ε₂ under 2, or under 5 if that zero is sharp. The strongest peak of energy loss can lie far higher. Over 8 eV ε₁ often grazes zero, so the plasmon can be many eV wide, and another zero could have counted. Its energy hasn't been tested against measurement."], "caution": "The crystal's structure or ground state is in some doubt; see the notes after the results.", "values": {"unscreened_plasma_energy_of_free_electrons_eV": 3.42, "lowest_plasmon_eV": 9.99, "interband_onset_eV": null, "reflectance_percent": {"450 nm": 38, "550 nm": 58, "633 nm": 58, "650 nm": 57}, "permittivity_at_633_nm": {"ε1": -3.8, "ε2": 20}, "dip_in_reflectance": {"wavelength_nm": 740, "reflectance_percent": 53}, "interband_ε2": {"0.5 eV": 72, "0.75 eV": 73, "1 eV": 45, "1.25 eV": 32, "1.5 eV": 18, "2 eV": 20, "3 eV": 9.6, "5 eV": 8.3}, "plasmonic_quality_−ε1/ε2_at_633_nm": 0.19, "colour_CIELAB": {"L*": 80, "a*": -3, "b*": 17, "C*": 18}, "sunlight_absorbed_by_an_opaque_piece_percent": 41, "daylight_through_a_10_nm_film_percent": 31, "absorption_of_a_small_sphere_in_water_um2_per_um3": {"400 to 700 nm": 21, "700 to 1350 nm": 5.7}, "mean_interband_ε2_from_800_to_2500_nm": 48}, "structure": {"cell": {"a": 3.81}, "sites": [["Ni", "3c", 0, 0.5, 0.5], ["Au", "1a", 0, 0, 0], ["C", "1b", 0.5, 0.5, 0.5]], "relaxed_in": "r²SCAN", "starting_structure": "a calculated one from the Alexandria database"}, "ground_state": {"method": "r²SCAN", "program": "dft", "energy_above_hull_meV_per_atom": 114, "magnetic_order": "ferromagnetic"}, "notes_on_the_results": {"notes": ["The mean ε₁ first rises through zero at 0.43 eV, but with an ε₂ of 85 that is too damped to count as a plasmon. The lowest zero that is sharp, or has little loss, is the plasmon at 9.99 eV.", "Up to 8 eV, the mean ε₂ of the transitions between bands has a local peak of 9.5 at 4.8 eV. It is already over 1 at 0.3 eV, the lowest energy that is looked at, so no onset is given. A clear window, in which it stays under 1 just above the plasmon, is looked for only where the plasmon lies under 5 eV.", "Between 0.5 and 5 eV, a small sphere of it in water absorbs with its most prominent peak at 2.68 eV, where its cross-section for each volume is 30 μm² per μm³ and ε is −0.64 + 8.5i. By 5 eV that cross-section has risen further, to 48. The sphere's plasmon needs ε₁ near −3.5 and a small ε₂.", "The remaining notes are on the crystal's structure and ground state.", "DFT often gives a metal weak moments that the real one lacks, so this one's may not be real."]}, "run_times": {"this_property": ["r²SCAN single point with independent-particle optics (5 atoms, 1,458 k-points, 74 bands, k·p interpolation between the k-points, spin-polarised): 60 s on 4 vCPUs (Intel Xeon)."]}}